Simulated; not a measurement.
{"formula": "Mn2(AsO4)(OH)", "space_group": "Pnnm", "property": "phonon spectrum", "method": {"name": "harmonic phonons by finite displacements in r²SCAN+U", "program": "The DFT code for the forces and phonopy 4.13 for the interpolation, with our own scripts for the force constants and sums", "known_error": "In our tests of r²SCAN on magnetic insulators, mostly with a U, the highest optical frequency at Γ, without any longitudinal shift, was typically 1% from the measured one and at worst 35% (17 crystals), and the entropy, which lacks the spins' part, up to 22% too low (4)."}, "notes": ["The force constants are from frozen waves at 8 distinct wavevectors, on a superlattice that is at least 12 Å across.", "Its magnetic state has less symmetry than its space group, as has any distortion that comes with it, which can split modes, and where it makes two kinds of one named point, the softer is listed.", "The LO–TO splitting is from Born charges and ε∞ found by perturbation theory with PBEsol+U, on the crystal as relaxed in PBEsol+U, with a U of 3.9 eV on Mn, so the longitudinal modes and the highest frequency are less sure than the rest.", "The sums over the modes are given whether or not the crystal survives to each temperature, and leave out anharmonicity, thermal expansion and the spins' part.", "An instability between the calculated wavevectors could be missed, as could a weak one to a uniform strain.", "The Debye temperature is that of a Debye spectrum with the same mean frequency, and can lie far from the usual one, which rests on the sound waves.", "The dispersion's lines are in the reciprocal axes of the conventional cell, and run from Γ up to the wave that doubles the primitive cell. A point with * is interpolated, which is least sure for the lowest branches, and can make a real mode imaginary. At ζ = 0 the longitudinal modes have their shift for that direction. The moments make some equivalent directions unlike. Each line is only one of those, and its indices don't say which. Only the lowest and the highest modes are listed, and … stands for the rest.", "Wavevectors q are in the reciprocal axes of the conventional cell.", "The remaining notes are on the crystal's structure and ground state.", "In our tests on oxides of divalent Mn or Ni, the gap in r²SCAN with a U was mostly too narrow, by up to 1.8 eV.", "r²SCAN+U can choose the wrong magnetic order, or give one to a crystal that really has none."], "caution": "The crystal's structure or ground state is in some doubt; see the notes after the results.", "structure": {"cell": {"a": 8.536, "b": 8.728, "c": 6.33}, "sites": [["Mn", "4e", 0, 0, 0.2481], ["Mn", "4g", 0.1422, 0.3672, 0], ["H", "4g", 0.2168, 0.0827, 0], ["As", "4g", 0.2452, 0.7451, 0], ["O", "4g", 0.1043, 0.609, 0], ["O", "4g", 0.1136, 0.128, 0], ["O", "4g", 0.4172, 0.6471, 0], ["O", "8h", 0.2249, 0.8592, 0.2154]], "relaxed_in": "r²SCAN+U (U = 1.7 eV on Mn)", "starting_structure": "a measured one from the Crystallography Open Database"}, "values": {"has_imaginary_modes": false, "highest_frequency_cm-1": 3753, "optical_frequencies_at_gamma_cm-1": [52, 71, 84, 86, 92, 93, 96, 103, 107, 108, 110, 113, 122, 132, 134, 134, 136, 138, 142, 146, 148, 152, 155, 167, 198, 199, 199, 204, 205, 205, 208, 211, 215, 220, 220, 225, 236, 237, 246, 247, 261, 266, 279, 284, 295, 298, 299, 301, 317, 321, 323, 329, 335, 336, 346, 354, 366, 367, 367, 372, 391, 394, 405, 415, 419, 422, 425, 426, 435, 440, 460, 460, 471, 483, 491, 493, 496, 665, 665, 670, 673, 762, 765, 776, 778, 786, 789, 789, 793, 794, 795, 795, 802, 806, 806, 814, 826, 847, 853, 858, 890, 3750, 3751, 3752, 3753], "frequencies_at_zone_boundary_cm-1": {"q = (1/2, 0, 0)": [43, 43, 64, 64, 70, 70, 86, 86, 93, 93, 96, 96, 109, 109, 122, 122, 129, 129, 134, 134, 134, 134, 140, 140, 150, 150, 185, 185, 199, 199, 209, 209, 211, 211, 221, 221, 224, 224, 229, 229, 236, 236, 264, 264, 272, 272, 288, 288, 308, 308, 312, 312, 327, 327, 332, 332, 342, 342, 360, 360, 367, 367, 387, 387, 401, 401, 419, 419, 423, 423, 435, 435, 436, 436, 473, 473, 494, 494, 501, 501, 664, 664, 672, 672, 772, 772, 777, 777, 789, 789, 792, 792, 796, 796, 802, 802, 813, 813, 829, 829, 846, 846, 879, 879, 3751, 3751, 3752, 3752], "q = (0, 1/2, 0)": [51, 51, 61, 61, 80, 80, 92, 92, 96, 96, 102, 102, 111, 111, 112, 112, 123, 123, 127, 127, 138, 138, 146, 146, 172, 172, 182, 182, 198, 198, 202, 202, 207, 207, 212, 212, 225, 225, 232, 232, 236, 236, 250, 250, 270, 270, 299, 299, 304, 304, 320, 320, 324, 324, 329, 329, 344, 344, 359, 359, 368, 368, 384, 384, 401, 401, 412, 412, 422, 422, 434, 434, 453, 453, 476, 476, 482, 482, 511, 511, 665, 665, 671, 671, 763, 763, 782, 782, 786, 786, 787, 787, 797, 797, 800, 800, 814, 814, 830, 830, 860, 860, 886, 886, 3751, 3751, 3752, 3752], "q = (1/2, 1/2, 0)": [56, 56, 66, 66, 77, 77, 79, 79, 94, 94, 96, 96, 116, 116, 125, 125, 129, 129, 133, 133, 141, 141, 142, 142, 160, 160, 175, 175, 199, 199, 202, 202, 203, 203, 209, 209, 218, 218, 228, 228, 244, 244, 258, 258, 271, 271, 294, 294, 312, 312, 321, 321, 326, 326, 329, 329, 342, 342, 359, 359, 373, 373, 380, 380, 395, 395, 415, 415, 424, 424, 433, 433, 444, 444, 480, 480, 483, 483, 512, 512, 664, 664, 672, 672, 768, 768, 781, 781, 783, 783, 785, 785, 795, 795, 802, 802, 815, 815, 831, 831, 861, 861, 876, 876, 3752, 3752, 3752, 3752], "q = (1/2, 0, 1/2)": [56, 56, 78, 78, 93, 93, 102, 102, 104, 104, 107, 107, 114, 114, 119, 119, 133, 133, 147, 147, 152, 152, 157, 157, 162, 162, 174, 174, 188, 188, 197, 197, 209, 209, 215, 215, 223, 223, 232, 232, 234, 234, 242, 242, 270, 270, 294, 294, 303, 303, 322, 322, 324, 324, 324, 324, 343, 343, 371, 371, 379, 379, 382, 382, 395, 395, 413, 413, 428, 428, 440, 440, 440, 440, 478, 478, 485, 485, 495, 495, 667, 667, 674, 674, 764, 764, 780, 780, 788, 788, 792, 792, 800, 800, 810, 810, 821, 821, 826, 826, 853, 853, 873, 873, 3751, 3751, 3751, 3751], "q = (0, 0, 1/2)": [57, 57, 70, 70, 87, 87, 97, 97, 110, 110, 112, 112, 121, 121, 125, 125, 138, 138, 142, 142, 144, 144, 152, 152, 172, 172, 181, 181, 182, 182, 194, 194, 202, 202, 220, 220, 224, 224, 229, 229, 239, 239, 239, 239, 271, 271, 297, 297, 304, 304, 320, 320, 322, 322, 326, 326, 336, 336, 373, 373, 373, 373, 381, 381, 405, 405, 412, 412, 428, 428, 439, 439, 443, 443, 478, 478, 482, 482, 495, 495, 668, 668, 674, 674, 763, 763, 784, 784, 787, 787, 793, 793, 795, 795, 813, 813, 816, 816, 840, 840, 841, 841, 876, 876, 3751, 3751, 3752, 3752], "q = (0, 1/2, 1/2)": [69, 70, 76, 76, 84, 85, 88, 89, 101, 102, 112, 113, 117, 117, 134, 134, 136, 137, 147, 147, 158, 158, 161, 161, 171, 171, 172, 173, 177, 178, 192, 193, 205, 206, 211, 211, 218, 218, 224, 225, 235, 235, 240, 240, 275, 275, 298, 298, 313, 313, 316, 316, 324, 325, 336, 336, 337, 337, 368, 368, 372, 373, 381, 382, 409, 409, 410, 411, 415, 415, 436, 437, 439, 439, 479, 479, 479, 479, 505, 505, 668, 668, 674, 675, 764, 764, 777, 778, 778, 778, 797, 797, 798, 798, 811, 812, 822, 822, 832, 832, 854, 854, 875, 875, 3751, 3751, 3752, 3752], "q = (1/2, 1/2, 1/2)": [76, 76, 78, 78, 80, 80, 86, 86, 95, 95, 109, 109, 126, 126, 127, 127, 129, 129, 144, 144, 160, 160, 163, 163, 177, 177, 178, 178, 184, 184, 187, 187, 200, 200, 214, 214, 216, 216, 217, 217, 237, 237, 239, 239, 271, 271, 302, 302, 316, 316, 316, 316, 322, 322, 332, 332, 348, 348, 370, 370, 373, 373, 377, 377, 409, 409, 411, 411, 414, 414, 440, 440, 441, 441, 476, 476, 479, 479, 506, 506, 668, 668, 675, 675, 767, 767, 776, 776, 781, 781, 781, 781, 801, 801, 803, 803, 828, 828, 844, 844, 849, 849, 873, 873, 3751, 3751, 3752, 3752]}, "dispersion_cm-1": {"(ζ, 0, 0)": {"ζ = 0": [0, 0, 0, 52, 71, 84, 86, 92, 93, 96, 103, 108, 108, 110, 114, 122, 132, "…", 890, 3750, 3751, 3752, 3753], "ζ = 1/4*": [23, 33, 44, 51, 69, 79, 87, 94, 94, 96, 98, 100, 108, 112, 121, "…", 887, 3751, 3751, 3752, 3753], "ζ = 1/2": [43, 43, 64, 64, 70, 70, 87, 87, 93, 93, 96, 96, 109, 109, 122, 122, 129, 129, 134, 134, 134, 134, 140, 140, 150, 150, 185, 185, 199, 199, "…", 829, 829, 846, 846, 879, 879, 3751, 3751, 3752, 3752]}, "(0, ζ, 0)": {"ζ = 0": [0, 0, 0, 52, 71, 84, 86, 92, 93, 96, 103, 107, 108, 110, 113, 122, 132, "…", 890, 3751, 3751, 3752, 3753], "ζ = 1/4*": [26, 33, 57, 62, 72, 81, 84, 90, 92, 97, 104, 105, 108, 111, 112, "…", 889, 3751, 3752, 3752, 3753], "ζ = 1/2": [51, 51, 61, 61, 80, 80, 92, 92, 96, 96, 102, 102, 111, 111, 112, 112, 123, 123, 127, 127, 138, 138, 146, 146, 172, 172, 182, 182, 197, 197, "…", 830, 830, 860, 860, 886, 886, 3751, 3751, 3752, 3752]}, "(0, 0, ζ)": {"ζ = 0": [0, 0, 0, 52, 71, 84, 86, 92, 93, 96, 103, 107, 108, 110, 113, 122, 132, "…", 890, 3750, 3751, 3751, 3753], "ζ = 1/4*": [31, 36, 61, 71, 87, 92, 93, 94, 97, 100, 105, 107, 114, 115, 119, "…", 885, 3750, 3751, 3752, 3753], "ζ = 1/2": [57, 57, 70, 70, 87, 87, 97, 97, 110, 110, 112, 112, 121, 121, 125, 125, 138, 138, 142, 142, 144, 144, 152, 152, 172, 172, 181, 181, 182, 182, "…", 840, 840, 841, 841, 876, 876, 3751, 3751, 3752, 3752]}}, "density_of_states": {"bin_width_cm-1": 200, "percent_of_modes": [28, 32, 14, 12, 10, 0, 0, 0, 0, 0, 0, 0, 0, 0, 0, 0, 0, 0, 4]}, "mean_frequency_cm-1": 504, "mean_frequency_by_element_cm-1": {"Mn": 189, "H": 1661, "As": 328, "O": 434}, "debye_temperature_of_the_mean_frequency_K": 967, "widest_gap_cm-1": 2860, "branch_groups": [{"branches": 80, "range_cm-1": [0, 516], "kinetic_energy_percent": {"O": 57, "Mn": 30, "As": 12}}, {"branches": 4, "range_cm-1": [664, 675], "kinetic_energy_percent": {"H": 84, "O": 14}}, {"branches": 20, "range_cm-1": [762, 890], "kinetic_energy_percent": {"O": 68, "H": 20, "As": 11}}, {"branches": 4, "range_cm-1": [3750, 3753], "kinetic_energy_percent": {"H": 94}}], "zero_point_energy_meV_per_atom": 93.8, "vibrational_free_energy_meV_per_atom": {"50 K": 94, "100 K": 92, "200 K": 82, "298 K": 66, "600 K": -19, "1000 K": -183}, "vibrational_entropy_J_per_K_mol_atoms": {"50 K": 1.5, "100 K": 5.2, "200 K": 12.9, "298 K": 19.4, "600 K": 33.4, "1000 K": 45.0}, "isochoric_heat_capacity_J_per_K_mol_atoms": {"50 K": 3.2, "100 K": 8.0, "200 K": 14.3, "298 K": 17.8, "600 K": 21.9, "1000 K": 23.3}, "isochoric_specific_heat_at_298_K_J_per_g_K": 0.604, "mean_on_site_force_constant_N_per_m": {"Mn": 149, "H": 284, "As": 770, "O": 272}, "rms_displacement_along_one_axis_at_298_K_Å": {"Mn": 0.095, "H": 0.174, "As": 0.078, "O": 0.109}, "rms_displacement_along_one_axis_at_0_K_Å": {"Mn": 0.046, "H": 0.142, "As": 0.036, "O": 0.062}, "rms_displacement_by_axis_at_298_K_Å": {"Mn": {"a": 0.104, "b": 0.091, "c": 0.089}, "H": {"a": 0.136, "b": 0.167, "c": 0.211}, "As": {"a": 0.082, "b": 0.071, "c": 0.082}, "O": {"a": 0.108, "b": 0.103, "c": 0.116}}}, "ground_state": {"method": "r²SCAN+U", "program": "dft", "energy_above_hull_meV_per_atom": 0, "magnetic_order": "antiferromagnetic"}, "notes_on_the_results": {"notes": ["The optical frequencies at Γ are without the shift of the longitudinal modes, which takes none above the highest.", "The zone's boundary is listed only where a wave doubles the cell. The softest mode there has 35% of its kinetic energy on O, 33% on Mn and 31% on As, and moves the atoms mostly along c. O moves furthest.", "The forces are those of its calculated antiferromagnetic order at 0 K.", "The remaining notes are on the crystal's structure and ground state.", "In rougher runs, whose k-points may differ, another magnetic order lies only 3.0 meV per Mn above the one that is given, and has a gap in r²SCAN+U that is about 0.3 eV narrower."]}, "run_times": {"this_property": ["r²SCAN+U single point, 249 runs (spin-polarised): from 58 s (72 atoms, 32 k-points) to 7.1 min (144 atoms, 16 k-points) on 16 vCPUs, summing to 13 h.", "PBEsol+U single point, 2 runs (72 atoms, spin-polarised): 22 s (16 k-points) and 33 s (48 k-points) on 16 vCPUs (Intel Xeon).", "PBEsol+U relaxation (72 atoms, 16 k-points, spin-polarised, 6 steps): 33 s on 16 vCPUs (Intel Xeon).", "PBEsol+U single point with band energies, 2 runs (72 atoms, 48 k-points, spin-polarised): 95 s (bands at 10 k-points) and 1.7 min (bands at 50 k-points) on 16 vCPUs.", "PBEsol+U DFPT permittivity and Born charges with their ground state (72 atoms, 24 k-points, further k-points of its own for the field's response, spin-polarised): 24 min on 16 vCPUs (Intel Xeon).", "phonopy, phonon spectrum and thermal properties from given force constants (36 atoms): 13 s on 4 vCPUs (AMD EPYC).", "phonopy, phonon density of states from given force constants (36 atoms): 5 s on 4 vCPUs (AMD EPYC).", "phonopy, phonon dispersion from given force constants (36 atoms): 2 s on 4 vCPUs (AMD EPYC).", "Together these used 215 vCPU-hours."]}}